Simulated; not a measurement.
{"pair": "Co–Zr", "atomic_numbers": [27, 40], "series": ["Short-range repulsion between Co and another atom", "Short-range repulsion between Zr and another atom"], "about": "The energy of two neutral atoms as they're pushed together, over that of the separate atoms in the same method. It sets how an ion scatters and slows in plasma etching, sputtering and implantation. Each value is that of the lowest electronic state found with the nuclei at rest. A real collision can be too fast to stay in that state, and can eject electrons, and in a solid the neighbours change the last few eV.", "method": "All-electron calculations in PySCF, spin-unrestricted, with scalar relativity (spin-free X2C), Gaussian nuclei, density fitting and no spin–orbit coupling. The basis is Dyall's uncontracted all-electron triple-zeta one, to which we added even-tempered diffuse functions, and d and f functions in its gaps. It has no counterpoise correction. Of the functionals, r²SCAN is the main one, and only ωB97M-V has a term for dispersion.", "search": "At each distance r²SCAN searched the spins and the numbers of filled σ, π, δ and φ orbitals, in the like double-zeta basis, with real orbitals and the symmetry C2v. It moved one electron at a time, tried the neighbouring distances' configurations and orbitals, and tried opposite spins on the two atoms. The other methods ranked up to twelve of its configurations within 2 eV of its lowest, in that basis. Its own lowest few and each of theirs were then run in the triple-zeta basis, where each method gives its lowest. They all start from r²SCAN's orbitals, so they can miss a state that it puts higher or lacks, as where Hartree–Fock would part the two spins further, or slide into another of the same symmetry. No solution's stability was tested, so one may be a saddle point, and too high. For each free atom, up to eight within 2 eV were run in every method. A d-block atom was also run from every high-spin filling of its s and d orbitals, and of their hybrids. Under about 100 eV, Hartree–Fock then made a like search of its own for the pair, and gives the lower of its two results. MP2 and CCSD(T) weren't run on that search's states.", "correlated_methods": "CCSD(T) is unrestricted MP2 in the triple-zeta basis, plus the difference between CCSD(T) and MP2 in the double-zeta one, without its highest empty orbitals. For the pair it's the lowest over the configurations that are lowest in r²SCAN, ωB97M-V or MP2. A run with an amplitude over 0.6 has broken down, and isn't counted, for the pair or for an atom. CCSD(T) also needs the same Hartree–Fock determinant in both bases. So under 100 eV it isn't given where a jump in the difference between their MP2 correlation energies suggests otherwise, as at about 0.2% of points. MP2 and CCSD(T) correlate the outer 29 of the 67 electrons, and are given only at distances where a gap still lies between those and the rest. In MP2 tests of four heavy pairs that freeze shallow shells, that raised the repulsion by up to 4% at 20 to 110 eV, and by up to 16% at a few eV.", "formulas": "ZBL, Kr–C and Molière aren't calculations of this pair. They're the general screened Coulomb formulas that simulators of sputtering and implantation use, with the last two on Firsov's screening length, as in SDTrimSP's manual (Mutzke et al., report IPP 2019-02).", "numerical_checks": "A sample of 89 pairs was searched again, about twice as widely. Atoms with open d shells are the hardest to search, and there is one such atom in 39 of those pairs, and two in 14. Of the sample's 1845 distances, the second search was over 0.05 eV lower at 5 (at worst by 0.08 eV, for Mg–La at 2.2 Å, or 4% of its energy of 2.11 eV), and the first at 4 (at worst by 0.12 eV, for Br–Zr at 2 Å, or 7.1% of its energy of -1.67 eV). At 24 test geometries of 12 pairs, a much finer grid, exact integrals on the same density, and dropping fewer nearly dependent functions each moved r²SCAN's repulsion by at most 0.004 eV, and at most 0.7%.", "lab_check": "This sort of pair hasn't been checked against measurements, which we have only for pairs of noble gases. Pairs of noble gases missed our check against 26 curves of 14 pairs, which were fitted to the scattering of fast beams between 1954 and 1974, and mostly come from one review (Leonas, Sov. Phys. Usp. 15, 266 (1973)). At the middles of those curves, from 0.4 to 78 eV, r²SCAN's closest approach is off by a mean 5.4% (the mark was 5%, the signed mean is +3.7% and the worst 13%), CCSD(T)'s by 5.4% and the ZBL formula's by 9.7%. In its changes between pairs, of a mean 0.61 Å, r²SCAN is off by 21% (the mark was a third), with the right sign in 219 of the 222 over 0.1 Å.", "doubts": ["CCSD(T) puts the free Co atom's configuration that is lowest in r²SCAN 0.6 eV over another. So the two methods' curves end in unlike atoms, and r²SCAN's last few eV are less sure, as are the formulas' errors against them.", "CCSD(T) puts the free Zr atom's configuration that is lowest in r²SCAN 0.7 eV over another. So the two methods' curves end in unlike atoms, and r²SCAN's last few eV are less sure, as are the formulas' errors against them.", "Some of these results are doubtful; see the notes after them."], "free_atoms_in_r²SCAN": {"Co": {"spin": 3, "highest_filled_level_eV": -4.22}, "Zr": {"spin": 4, "highest_filled_level_eV": -3.19, "spin_in_other_methods": {"LDA": 2, "ωB97M-V": 2, "Hartree–Fock": 2, "MP2": 2, "CCSD(T)": 2}}}, "energies_eV": [{"distance_Å": 0.25, "r²SCAN": 10953.1, "LDA": 10928.9, "PBE0": 10946.4, "ωB97M-V": 10952.4, "Hartree–Fock": 10959.9, "ZBL": 11107.0, "Kr–C": 10894.3, "Molière": 10927.1}, {"distance_Å": 0.3, "r²SCAN": 7139.3, "LDA": 7120.2, "PBE0": 7134.5, "ωB97M-V": 7139.2, "Hartree–Fock": 7147.0, "ZBL": 7186.9, "Kr–C": 7093.9, "Molière": 7376.0}, {"distance_Å": 0.35, "r²SCAN": 4750.7, "LDA": 4735.7, "PBE0": 4747.4, "ωB97M-V": 4750.9, "Hartree–Fock": 4756.6, "MP2": 4754.2, "CCSD(T)": 4754.6, "ZBL": 4855.1, "Kr–C": 4810.9, "Molière": 5210.1}, {"distance_Å": 0.4, "r²SCAN": 3308.2, "LDA": 3295.5, "PBE0": 3306.3, "ωB97M-V": 3309.2, "Hartree–Fock": 3317.2, "MP2": 3311.4, "CCSD(T)": 3312.9, "ZBL": 3392.1, "Kr–C": 3365.8, "Molière": 3799.3}, {"distance_Å": 0.45, "r²SCAN": 2367.2, "LDA": 2355.9, "PBE0": 2365.6, "ωB97M-V": 2368.1, "Hartree–Fock": 2375.7, "MP2": 2369.9, "CCSD(T)": 2371.2, "ZBL": 2435.0, "Kr–C": 2414.2, "Molière": 2834.7}, {"distance_Å": 0.5, "r²SCAN": 1724.9, "LDA": 1714.9, "PBE0": 1723.0, "ωB97M-V": 1725.5, "Hartree–Fock": 1731.1, "MP2": 1727.3, "CCSD(T)": 1728.0, "ZBL": 1787.0, "Kr–C": 1768.0, "Molière": 2151.1}, {"distance_Å": 0.6, "r²SCAN": 969.2, "LDA": 962.0, "PBE0": 968.5, "ωB97M-V": 970.5, "Hartree–Fock": 975.4, "MP2": 971.6, "CCSD(T)": 972.4, "ZBL": 1013.7, "Kr–C": 996.8, "Molière": 1283.7}, {"distance_Å": 0.7, "r²SCAN": 529.8, "LDA": 524.1, "PBE0": 529.0, "ωB97M-V": 530.5, "Hartree–Fock": 534.5, "MP2": 529.4, "CCSD(T)": 530.7, "ZBL": 605.9, "Kr–C": 592.0, "Molière": 791.5}, {"distance_Å": 0.8, "r²SCAN": 291.5, "LDA": 287.0, "PBE0": 291.1, "ωB97M-V": 292.2, "Hartree–Fock": 296.2, "MP2": 290.3, "CCSD(T)": 292.0, "ZBL": 376.5, "Kr–C": 365.6, "Molière": 499.1}, {"distance_Å": 0.9, "r²SCAN": 165.8, "LDA": 161.8, "PBE0": 165.6, "ωB97M-V": 166.5, "Hartree–Fock": 171.1, "MP2": 164.0, "CCSD(T)": 166.2, "ZBL": 241.1, "Kr–C": 232.5, "Molière": 319.9}, {"distance_Å": 1.0, "r²SCAN": 96.29, "LDA": 92.66, "PBE0": 96.36, "ωB97M-V": 97.15, "Hartree–Fock": 102.6, "MP2": 93.96, "CCSD(T)": 96.8, "ZBL": 158.3, "Kr–C": 151.1, "Molière": 207.6}, {"distance_Å": 1.1, "r²SCAN": 55.87, "LDA": 52.37, "PBE0": 56.15, "ωB97M-V": 56.88, "Hartree–Fock": 63.15, "MP2": 52.74, "CCSD(T)": 56.42, "ZBL": 106.1, "Kr–C": 99.96, "Molière": 136.2}, {"distance_Å": 1.2, "r²SCAN": 31.49, "LDA": 28.08, "PBE0": 31.98, "ωB97M-V": 32.67, "Hartree–Fock": 39.68, "MP2": 27.46, "CCSD(T)": 32.08, "ZBL": 72.46, "Kr–C": 66.99, "Molière": 90.03}, {"distance_Å": 1.3, "r²SCAN": 16.71, "LDA": 13.32, "PBE0": 17.4, "ωB97M-V": 17.99, "Hartree–Fock": 25.71, "MP2": 11.75, "CCSD(T)": 17.18, "ZBL": 50.34, "Kr–C": 45.35, "Molière": 59.95}, {"distance_Å": 1.4, "r²SCAN": 7.859, "LDA": 4.428, "PBE0": 8.657, "ωB97M-V": 9.234, "Hartree–Fock": 17.5, "MP2": 2.143, "CCSD(T)": 8.248, "ZBL": 35.51, "Kr–C": 30.96, "Molière": 40.15}, {"distance_Å": 1.5, "r²SCAN": 2.65, "LDA": -0.733, "PBE0": 3.592, "ωB97M-V": 4.21, "Hartree–Fock": 12.66, "MP2": -3.015, "CCSD(T)": 3.286, "ZBL": 25.41, "Kr–C": 21.28, "Molière": 27.03}, {"distance_Å": 1.6, "r²SCAN": -0.259, "LDA": -3.6, "PBE0": 0.795, "ωB97M-V": 1.47, "Hartree–Fock": 9.617, "MP2": -4.858, "CCSD(T)": 0.396, "ZBL": 18.42, "Kr–C": 14.71, "Molière": 18.28}, {"distance_Å": 1.8, "r²SCAN": -2.475, "LDA": -5.754, "PBE0": -1.292, "ωB97M-V": -0.507, "Hartree–Fock": 5.336, "MP2": -7.115, "CCSD(T)": -1.795, "ZBL": 10.02, "Kr–C": 7.118, "Molière": 8.456}], "closest_approach": {"about": "The turning point of a head-on collision with that energy in the centre-of-mass frame, by interpolating each method's energies.", "values": [{"energy_eV": 1, "distance_Å": {"r²SCAN": 1.548, "LDA": 1.46, "PBE0": 1.589, "ωB97M-V": 1.627, "MP2": 1.417, "CCSD(T)": 1.572, "ZBL": 2.679, "Kr–C": 2.358, "Molière": 2.369}, "formulas'_errors_in_%_of_r²SCAN's_distance": {"ZBL": 73.0, "Kr–C": 52.4, "Molière": 53.1}, "of_the_methods_but_Hartree–Fock": {"spread_in_%_of_r²SCAN's_distance": 13.6, "against_ZBL": "all stop the atoms closer together"}}, {"energy_eV": 3, "distance_Å": {"r²SCAN": 1.491, "LDA": 1.423, "PBE0": 1.517, "ωB97M-V": 1.536, "MP2": 1.388, "CCSD(T)": 1.508, "ZBL": 2.238, "Kr–C": 2.043, "Molière": 2.074}, "formulas'_errors_in_%_of_r²SCAN's_distance": {"ZBL": 50.1, "Kr–C": 37.0, "Molière": 39.1}, "of_the_methods_but_Hartree–Fock": {"spread_in_%_of_r²SCAN's_distance": 10.0, "against_ZBL": "all stop the atoms closer together"}}, {"energy_eV": 10, "distance_Å": {"r²SCAN": 1.371, "LDA": 1.332, "PBE0": 1.381, "ωB97M-V": 1.389, "Hartree–Fock": 1.586, "MP2": 1.315, "CCSD(T)": 1.375, "ZBL": 1.801, "Kr–C": 1.706, "Molière": 1.756}, "formulas'_errors_in_%_of_r²SCAN's_distance": {"ZBL": 31.4, "Kr–C": 24.5, "Molière": 28.1}, "of_the_methods_but_Hartree–Fock": {"spread_in_%_of_r²SCAN's_distance": 5.4, "against_ZBL": "all stop the atoms closer together"}}, {"energy_eV": 30, "distance_Å": {"r²SCAN": 1.208, "LDA": 1.19, "PBE0": 1.211, "ωB97M-V": 1.215, "Hartree–Fock": 1.263, "MP2": 1.187, "CCSD(T)": 1.211, "ZBL": 1.45, "Kr–C": 1.408, "Molière": 1.474}, "formulas'_errors_in_%_of_r²SCAN's_distance": {"ZBL": 20.0, "Kr–C": 16.6, "Molière": 22.0}, "of_the_methods_but_Hartree–Fock": {"spread_in_%_of_r²SCAN's_distance": 2.3, "against_ZBL": "all stop the atoms closer together"}}, {"energy_eV": 100, "distance_Å": {"r²SCAN": 0.993, "LDA": 0.986, "PBE0": 0.993, "ωB97M-V": 0.995, "Hartree–Fock": 1.005, "MP2": 0.989, "CCSD(T)": 0.994, "ZBL": 1.115, "Kr–C": 1.1, "Molière": 1.174}, "formulas'_errors_in_%_of_r²SCAN's_distance": {"ZBL": 12.3, "Kr–C": 10.8, "Molière": 18.3}, "of_the_methods_but_Hartree–Fock": {"spread_in_%_of_r²SCAN's_distance": 0.8, "against_ZBL": "all stop the atoms closer together"}}, {"energy_eV": 300, "distance_Å": {"r²SCAN": 0.795, "LDA": 0.792, "PBE0": 0.795, "ωB97M-V": 0.795, "Hartree–Fock": 0.798, "MP2": 0.794, "CCSD(T)": 0.795, "ZBL": 0.85, "Kr–C": 0.843, "Molière": 0.915}, "formulas'_errors_in_%_of_r²SCAN's_distance": {"ZBL": 6.9, "Kr–C": 6.0, "Molière": 15.0}, "of_the_methods_but_Hartree–Fock": {"spread_in_%_of_r²SCAN's_distance": 0.4, "against_ZBL": "all stop the atoms closer together"}}, {"energy_eV": 1000, "distance_Å": {"r²SCAN": 0.595, "LDA": 0.593, "PBE0": 0.594, "ωB97M-V": 0.595, "Hartree–Fock": 0.596, "MP2": 0.595, "CCSD(T)": 0.595, "ZBL": 0.603, "Kr–C": 0.599, "Molière": 0.651}, "formulas'_errors_in_%_of_r²SCAN's_distance": {"ZBL": 1.3, "Kr–C": 0.8, "Molière": 9.5}, "of_the_methods_but_Hartree–Fock": {"spread_in_%_of_r²SCAN's_distance": 0.3, "against_ZBL": "all stop the atoms closer together"}}, {"energy_eV": 3000, "distance_Å": {"r²SCAN": 0.4143, "LDA": 0.4137, "PBE0": 0.4142, "ωB97M-V": 0.4143, "Hartree–Fock": 0.4147, "MP2": 0.4144, "CCSD(T)": 0.4145, "ZBL": 0.4181, "Kr–C": 0.4169, "Molière": 0.4401}, "formulas'_errors_in_%_of_r²SCAN's_distance": {"ZBL": 0.9, "Kr–C": 0.6, "Molière": 6.2}, "of_the_methods_but_Hartree–Fock": {"spread_in_%_of_r²SCAN's_distance": 0.2, "against_ZBL": "all stop the atoms closer together"}}]}, "momentum_transfer_cross_section": {"about": "The classical scattering integral of 1 − cos θ over the impact area, at that energy in the centre-of-mass frame, by our own quadrature. A calculated curve counts only where it's positive, so the pair's attraction is left out. The nuclear stopping is the energy that the moving atom loses to one at rest, integrated over the impact area, and so is that area times half its loss in a head-on collision. It's for the elements' mean masses, and leaves out electronic stopping.", "values": [{"energy_eV": 100, "area_Å²": {"r²SCAN": 3.54, "LDA": 3.49, "PBE0": 3.54, "ωB97M-V": 3.55, "MP2": 3.51, "CCSD(T)": 3.55, "ZBL": 4.58, "Kr–C": 4.43, "Molière": 4.98}, "formulas'_errors_in_%_of_r²SCAN's_area": {"ZBL": 29.3, "Kr–C": 25.1, "Molière": 40.6}, "nuclear_stopping": {"Co on Zr": {"energy_in_the_laboratory_eV": 165, "eV_Å²": {"r²SCAN": 278.0, "ZBL": 360.0}}, "Zr on Co": {"energy_in_the_laboratory_eV": 255, "eV_Å²": {"r²SCAN": 430.0, "ZBL": 557.0}}}}, {"energy_eV": 300, "area_Å²": {"r²SCAN": 2.32, "LDA": 2.31, "PBE0": 2.32, "ωB97M-V": 2.32, "MP2": 2.33, "CCSD(T)": 2.32, "ZBL": 2.74, "Kr–C": 2.69, "Molière": 3.13}, "formulas'_errors_in_%_of_r²SCAN's_area": {"ZBL": 17.8, "Kr–C": 15.8, "Molière": 34.8}, "nuclear_stopping": {"Co on Zr": {"energy_in_the_laboratory_eV": 494, "eV_Å²": {"r²SCAN": 547.0, "ZBL": 644.0}}, "Zr on Co": {"energy_in_the_laboratory_eV": 764, "eV_Å²": {"r²SCAN": 847.0, "ZBL": 997.0}}}}, {"energy_eV": 1000, "area_Å²": {"r²SCAN": 1.35, "LDA": 1.35, "PBE0": 1.35, "ωB97M-V": 1.35, "MP2": 1.35, "CCSD(T)": 1.35, "ZBL": 1.43, "Kr–C": 1.41, "Molière": 1.68}, "formulas'_errors_in_%_of_r²SCAN's_area": {"ZBL": 6.0, "Kr–C": 4.8, "Molière": 24.4}, "nuclear_stopping": {"Co on Zr": {"energy_in_the_laboratory_eV": 1646, "eV_Å²": {"r²SCAN": 1060.0, "ZBL": 1120.0}}, "Zr on Co": {"energy_in_the_laboratory_eV": 2548, "eV_Å²": {"r²SCAN": 1640.0, "ZBL": 1740.0}}}}, {"energy_eV": 3000, "area_Å²": {"r²SCAN": 0.71, "LDA": 0.708, "PBE0": 0.709, "ωB97M-V": 0.71, "MP2": 0.711, "CCSD(T)": 0.711, "ZBL": 0.721, "Kr–C": 0.716, "Molière": 0.826}, "formulas'_errors_in_%_of_r²SCAN's_area": {"ZBL": 1.6, "Kr–C": 0.9, "Molière": 16.4}, "nuclear_stopping": {"Co on Zr": {"energy_in_the_laboratory_eV": 4938, "eV_Å²": {"r²SCAN": 1670.0, "ZBL": 1700.0}}, "Zr on Co": {"energy_in_the_laboratory_eV": 7644, "eV_Å²": {"r²SCAN": 2590.0, "ZBL": 2630.0}}}}]}, "electronic_states": {"about": "In r²SCAN. The screening is the energy as a share of the bare nuclei's repulsion. The spin is the excess of electrons with one spin over those with the other, or 2S. Where S² is well over S(S + 1), the determinant mixes several spin states, and its spin needn't be the true ground state's. Other methods' spins are given where their lowest configuration's differs. A dipole is positive if the second atom's end is. The next configuration's energy is over the lowest's, and is given only where one that was run lies within 1 eV. It has to differ in its numbers of σ, π, δ or φ electrons, or of doubly filled orbitals.", "values": [{"distance_Å": 0.25, "screening": 0.176, "electrons": "27 σ, 28 π, 12 δ", "spin": 1, "S²": 0.75, "highest_filled_level_eV": -4.46, "dipole_D": 1.77, "starts_tried": 6}, {"distance_Å": 0.3, "screening": 0.138, "electrons": "28 σ, 27 π, 12 δ", "spin": 1, "S²": 0.76, "highest_filled_level_eV": -4.55, "dipole_D": 5.15, "starts_tried": 9}, {"distance_Å": 0.35, "screening": 0.107, "electrons": "28 σ, 27 π, 12 δ", "spin": 1, "S²": 0.76, "highest_filled_level_eV": -5.42, "dipole_D": 4.3, "starts_tried": 10}, {"distance_Å": 0.4, "screening": 0.0851, "electrons": "27 σ, 28 π, 12 δ", "spin": 1, "S²": 0.76, "highest_filled_level_eV": -6.42, "dipole_D": 2.66, "starts_tried": 9}, {"distance_Å": 0.45, "screening": 0.0685, "electrons": "28 σ, 28 π, 11 δ", "spin": 1, "S²": 0.76, "highest_filled_level_eV": -4.79, "dipole_D": 1.56, "next_configuration_eV": 0.7, "starts_tried": 19}, {"distance_Å": 0.5, "screening": 0.0555, "electrons": "28 σ, 28 π, 11 δ", "spin": 1, "S²": 0.76, "highest_filled_level_eV": -3.22, "dipole_D": 0.93, "spin_in_other_methods": {"Hartree–Fock": 3}, "next_configuration_eV": 0.78, "starts_tried": 21}, {"distance_Å": 0.6, "screening": 0.0374, "electrons": "29 σ, 28 π, 10 δ", "spin": 3, "S²": 3.76, "highest_filled_level_eV": -3.06, "dipole_D": 1.19, "next_configuration_eV": 0.2, "starts_tried": 30}, {"distance_Å": 0.7, "screening": 0.0238, "electrons": "30 σ, 29 π, 8 δ", "spin": 1, "S²": 0.8, "highest_filled_level_eV": -3.0, "dipole_D": 1.83, "next_configuration_eV": 0.35, "starts_tried": 20}, {"distance_Å": 0.8, "screening": 0.015, "electrons": "30 σ, 29 π, 8 δ", "spin": 1, "S²": 0.79, "highest_filled_level_eV": -2.92, "dipole_D": 2.49, "next_configuration_eV": 0.34, "starts_tried": 19}, {"distance_Å": 0.9, "screening": 0.00959, "electrons": "30 σ, 29 π, 8 δ", "spin": 1, "S²": 0.81, "highest_filled_level_eV": -3.01, "dipole_D": 2.85, "next_configuration_eV": 0.37, "starts_tried": 18}, {"distance_Å": 1.0, "screening": 0.00619, "electrons": "30 σ, 29 π, 8 δ", "spin": 1, "S²": 0.87, "highest_filled_level_eV": -3.13, "dipole_D": 2.86, "next_configuration_eV": 0.39, "starts_tried": 18}, {"distance_Å": 1.1, "screening": 0.00395, "electrons": "30 σ, 29 π, 8 δ", "spin": 1, "S²": 0.96, "highest_filled_level_eV": -3.2, "dipole_D": 2.68, "next_configuration_eV": 0.35, "starts_tried": 19}, {"distance_Å": 1.2, "screening": 0.00243, "electrons": "30 σ, 29 π, 8 δ", "spin": 1, "S²": 1.03, "highest_filled_level_eV": -3.21, "dipole_D": 2.56, "next_configuration_eV": 0.25, "starts_tried": 37}, {"distance_Å": 1.3, "screening": 0.0014, "electrons": "30 σ, 29 π, 8 δ", "spin": 1, "S²": 1.05, "highest_filled_level_eV": -3.15, "dipole_D": 2.57, "next_configuration_eV": 0.1, "starts_tried": 37}, {"distance_Å": 1.4, "screening": 0.000707, "electrons": "31 σ, 28 π, 8 δ", "spin": 1, "S²": 0.78, "highest_filled_level_eV": -3.18, "dipole_D": 1.6, "next_configuration_eV": 0.07, "starts_tried": 37}, {"distance_Å": 1.5, "screening": 0.000256, "electrons": "31 σ, 28 π, 8 δ", "spin": 1, "S²": 0.77, "highest_filled_level_eV": -3.18, "dipole_D": 1.72, "next_configuration_eV": 0.13, "starts_tried": 33}, {"distance_Å": 1.6, "screening": -2.66e-05, "electrons": "31 σ, 28 π, 8 δ", "spin": 1, "S²": 0.77, "highest_filled_level_eV": -3.2, "dipole_D": 1.8, "next_configuration_eV": 0.11, "starts_tried": 33}, {"distance_Å": 1.8, "screening": -0.000286, "electrons": "31 σ, 28 π, 8 δ", "spin": 1, "S²": 0.77, "highest_filled_level_eV": -3.29, "dipole_D": 1.95, "next_configuration_eV": 0.1, "starts_tried": 35}]}, "convergence_with_the_basis": [{"distance_Å": 0.4, "r²SCAN_eV": {"double_zeta": 3346.2, "triple_zeta": 3308.2, "quadruple_zeta": 3304.2}, "triple_over_quadruple_in_%": 0.1}, {"distance_Å": 0.8, "r²SCAN_eV": {"double_zeta": 294.2, "triple_zeta": 291.5, "quadruple_zeta": 291.0}, "triple_over_quadruple_in_%": 0.2}, {"distance_Å": 1.2, "r²SCAN_eV": {"double_zeta": 31.93, "triple_zeta": 31.49, "quadruple_zeta": 31.29}, "triple_over_quadruple_in_%": 0.6}, {"distance_Å": 1.5, "r²SCAN_eV": {"double_zeta": 2.719, "triple_zeta": 2.65, "quadruple_zeta": 2.617}, "triple_over_quadruple_in_%": 1.3}], "against_VASP": {"about": "How close VASP's PAW files can come. These are other runs than those above: r²SCAN without spin and with Fermi smearing of 0.3 eV, for the pair and its atoms, so that both codes treat spin and occupations alike. The values are free energies. VASP had its PBE-made files, a cubic box of 11 Å and the stated cutoff. Its error is against PySCF with all electrons, and includes those of its frozen cores, its overlapping spheres, its cutoff and its box, and that of PySCF's basis. The box's reached 3.5% in tests with Cs, at 3 eV. VASP's error is given as a percentage only where the all-electron repulsion is over 3 eV. A null is a run that didn't converge or finish, as VASP's may not where its spheres overlap far.", "values": [{"distance_Å": 0.9, "all_electrons_eV": 163.2, "VASP_eV": {"Co and Zr_sv at 400 eV": 91.48, "Co_pv and Zr_sv at 400 eV": 157.1, "Co_sv_GW and Zr_sv_GW at 900 eV": 195.8}, "error_in_%": {"Co and Zr_sv at 400 eV": -43.9, "Co_pv and Zr_sv at 400 eV": -3.7, "Co_sv_GW and Zr_sv_GW at 900 eV": 20.0}}, {"distance_Å": 1.0, "all_electrons_eV": 93.72, "VASP_eV": {"Co and Zr_sv at 400 eV": 52.06, "Co_pv and Zr_sv at 400 eV": 88.0, "Co_sv_GW and Zr_sv_GW at 900 eV": 108.0}, "error_in_%": {"Co and Zr_sv at 400 eV": -44.4, "Co_pv and Zr_sv at 400 eV": -6.1, "Co_sv_GW and Zr_sv_GW at 900 eV": 15.3}}, {"distance_Å": 1.1, "all_electrons_eV": 53.28, "VASP_eV": {"Co and Zr_sv at 400 eV": 34.74, "Co_pv and Zr_sv at 400 eV": 50.54, "Co_sv_GW and Zr_sv_GW at 900 eV": 58.63}, "error_in_%": {"Co and Zr_sv at 400 eV": -34.8, "Co_pv and Zr_sv at 400 eV": -5.1, "Co_sv_GW and Zr_sv_GW at 900 eV": 10.0}}, {"distance_Å": 1.2, "all_electrons_eV": 28.86, "VASP_eV": {"Co and Zr_sv at 400 eV": 23.25, "Co_pv and Zr_sv at 400 eV": 28.31, "Co_sv_GW and Zr_sv_GW at 900 eV": 30.64}, "error_in_%": {"Co and Zr_sv at 400 eV": -19.4, "Co_pv and Zr_sv at 400 eV": -1.9, "Co_sv_GW and Zr_sv_GW at 900 eV": 6.2}}, {"distance_Å": 1.3, "all_electrons_eV": 14.0, "VASP_eV": {"Co and Zr_sv at 400 eV": 13.13, "Co_pv and Zr_sv at 400 eV": 14.82, "Co_sv_GW and Zr_sv_GW at 900 eV": 14.51}, "error_in_%": {"Co and Zr_sv at 400 eV": -6.2, "Co_pv and Zr_sv at 400 eV": 5.8, "Co_sv_GW and Zr_sv_GW at 900 eV": 3.6}}, {"distance_Å": 1.4, "all_electrons_eV": 5.115, "VASP_eV": {"Co and Zr_sv at 400 eV": 5.782, "Co_pv and Zr_sv at 400 eV": 6.667, "Co_sv_GW and Zr_sv_GW at 900 eV": 5.225}, "error_in_%": {"Co and Zr_sv at 400 eV": 13.0, "Co_pv and Zr_sv at 400 eV": 30.3, "Co_sv_GW and Zr_sv_GW at 900 eV": 2.1}}, {"distance_Å": 1.5, "all_electrons_eV": -0.043, "VASP_eV": {"Co and Zr_sv at 400 eV": 0.999, "Co_pv and Zr_sv at 400 eV": 1.677, "Co_sv_GW and Zr_sv_GW at 900 eV": -0.017}}, {"distance_Å": 1.6, "all_electrons_eV": -2.913, "VASP_eV": {"Co and Zr_sv at 400 eV": -1.961, "Co_pv and Zr_sv at 400 eV": -1.438, "Co_sv_GW and Zr_sv_GW at 900 eV": -2.887}}, {"distance_Å": 1.8, "all_electrons_eV": -5.08, "VASP_eV": {"Co and Zr_sv at 400 eV": -4.618, "Co_pv and Zr_sv at 400 eV": -4.438, "Co_sv_GW and Zr_sv_GW at 900 eV": -5.045}}, {"distance_Å": 2.0, "all_electrons_eV": -5.176, "VASP_eV": {"Co and Zr_sv at 400 eV": -5.013, "Co_pv and Zr_sv at 400 eV": -4.987, "Co_sv_GW and Zr_sv_GW at 900 eV": -5.144}}, {"distance_Å": 2.2, "all_electrons_eV": -4.598, "VASP_eV": {"Co and Zr_sv at 400 eV": -4.534, "Co_pv and Zr_sv at 400 eV": -4.527, "Co_sv_GW and Zr_sv_GW at 900 eV": -4.572}}]}, "notes_on_the_results": {"doubts": ["At 1, 1.1, 1.2, 1.8 Å a coupled-cluster amplitude is over 0.25, so one determinant describes the pair poorly, and MP2 and CCSD(T) are less sure there.", "At 1.2, 1.3, 1.4, 1.5, 1.6, 1.8 Å MP2 is over 1.5 eV and over 10% from CCSD(T), so its second order isn't enough there."]}, "run_times": ["a free atom's levels in PySCF, in r²SCAN and then Hartree–Fock, to choose its frozen core, 2 runs (1 atoms): 7 s each on 16 vCPUs (AMD EPYC).", "all-electron runs of a free atom in PySCF: a search of its configurations in r²SCAN, and then LDA, PBE0, ωB97M-V, Hartree–Fock, MP2 and CCSD(T), 2 runs (1 atoms): 148 to 171 s each on 16 vCPUs (AMD EPYC, Intel Xeon).", "all-electron runs of the pair at each distance in PySCF: a search of its configurations in r²SCAN, and then LDA, PBE0, ωB97M-V, Hartree–Fock, MP2 and CCSD(T) (2 atoms): 10,954 s on 32 vCPUs (AMD EPYC).", "a search of the pair's configurations, in all-electron Hartree–Fock in PySCF (2 atoms): 3,154 s on 16 vCPUs (Intel Xeon).", "all-electron runs of a free atom in PySCF, from each high-spin filling of its s and d orbitals: r²SCAN, LDA, PBE0, ωB97M-V, Hartree–Fock, MP2 and CCSD(T), 2 runs (1 atoms): 153 to 260 s each on 16 vCPUs (AMD EPYC, Intel Xeon).", "all-electron r²SCAN single points without spin in PySCF, of the pair and its atoms (2 atoms): 247 s on 16 vCPUs (AMD EPYC)."]}